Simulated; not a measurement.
{"formula": "RbZnBe3F9", "space_group": "P-6c2", "property": "vacancy", "of": {"defect": "Zn vacancy", "charge": 0}, "method": {"name": "r²SCAN supercell, relaxed in a fixed cell", "program": "dft", "known_error": "In 25 pure metals the vacancy's energy was 0.3 eV from the measured one on average and up to 1.1 eV off, and five vacancies other than O's in compounds with a gap were 0.2 to 1.1 eV too low; no alloy or metallic compound was checked, and of magnetic compounds only two oxides, whose O vacancies were 0.3 and 0.9 eV too high."}, "notes": ["It is in a supercell of 84 atoms that repeats every 11.6 Å.", "In the compound the chemical potential of Zn is at most its element's, and wherever it is lower, the vacancy costs less by as much.", "Only the neutral defect was calculated, though in a crystal with a gap a charged one may cost less.", "The remaining notes are on the crystal's structure and ground state.", "The gap of a halide in r²SCAN is typically 25 to 35% too narrow, by our tests."], "caution": "Some of these results are doubtful; see the notes after them.", "structure": {"cell": {"a": 6.675, "c": 9.674}, "sites": [["Rb", "2a", 0, 0, 0], ["Zn", "2c", "1/3", "2/3", 0], ["Be", "6k", 0.4561, 0.0559, 0.25], ["F", "6k", 0.4249, 0.2766, 0.25], ["F", "12l", 0.0817, 0.4213, 0.1192]], "relaxed_in": "r²SCAN", "starting_structure": "a calculated one from the Materials Project"}, "values": {"formation_energy_with_its_atom_put_in_its_element_eV": 10.74, "the_same_with_no_atom_moved_eV": 10.96, "element_as": "hcp Zn (space group P6_3/mmc)", "change_of_net_moment_muB": 2.0}, "ground_state": {"method": "r²SCAN", "program": "dft", "energy_above_hull_meV_per_atom": 0, "magnetic_order": "none"}, "notes_on_the_results": {"notes": ["Relaxing moves the nearest atoms: 6 F by 0.01 Å outwards.", "The crystal's gap in r²SCAN is 7.03 eV, and the vacancy leaves 2.0 empty states about 0.1 eV above the valence band. Its filled levels lie up to about 0.1 eV above the valence band.", "Many real oxides, nitrides and halides trap a hole on one or two anions beside a cation's vacancy, and a functional without exact exchange tends to spread it. So such a vacancy's empty levels may lie much deeper in the gap, and nothing here shows that it is a shallow acceptor.", "A learned potential (PET-OMat) gave DFT its first guess, and found no other low minimum by pushing the atoms around this vacancy. Three further starting structures for DFT had a new bond between two of the vacancy's anions. Those gave no clearly lower form."]}, "run_times": {"this_property": ["The learned potential PET-OMat, relaxations of a supercell with a vacancy (83 atoms, 1 defect position): 59 s on 16 vCPUs (AMD EPYC).", "r²SCAN relaxation in a fixed cell, 9 runs (9 k-points): from 17 s (84 atoms, 5 steps) to 2.6 min (83 atoms, spin-polarised, 8 steps) on 16 vCPUs (AMD EPYC), summing to 11 min.", "r²SCAN single point, 18 runs (83 atoms, spin-polarised): from 20 s to 79 s (both of those: 9 k-points) on 16 vCPUs, summing to 16 min.", "r²SCAN single point, 2 runs (28 atoms): 12 s (3×3×3 k-mesh) and 14 s (48 k-points) on 4 vCPUs (AMD EPYC).", "Together these used 7.7 vCPU-hours.", "Its runs, timed or not, include those on the perfect crystal, but not any shared ones behind its element's energy."]}}